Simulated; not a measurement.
{"formula": "AuNbS2", "space_group": "P6_3/mmc", "property": "Mössbauer parameters", "of": {"nucleus": "197Au"}, "method": {"name": "r²SCAN", "program": "dft", "known_error": "Those of linear gold(I) were 11 to 38% too small, and those of square-planar gold(III) up to 1.9 mm/s off, most of all where the measured one is near zero."}, "notes": ["Spin–orbit coupling is left out, which can move the gradients at and beside Au. In our tests it moved some heavy elements' by next to nothing, and Bi's in Bi₂Se₃ by over half."], "caution": "The crystal's structure or ground state is in some doubt; see the notes after the results.", "values": {"sites": {"Au": {"isomer_shift_mm_per_s": null, "quadrupole_splitting_mm_per_s": -4.31, "Vzz_1e21_V_per_m2": -40.7, "asymmetry": 0, "Vzz_axis": "along c (towards a neighbouring S)"}}}, "structure": {"cell": {"a": 3.353, "c": 15.433}, "sites": [["Au", "2a", 0, 0, 0], ["Nb", "2c", "1/3", "2/3", 0.25], ["S", "4e", 0, 0, 0.1503]], "relaxed_in": "r²SCAN", "starting_structure": "a calculated one from the Open Quantum Materials Database"}, "ground_state": {"method": "r²SCAN", "program": "dft", "energy_above_hull_meV_per_atom": 0, "magnetic_order": "none"}, "notes_on_the_results": {"notes": ["The parameters are for atoms at rest. Velocities are for the γ ray of 77.3 keV. The splitting has the sign of eQVzz, for the ground level's tabulated quadrupole moment Q of +547 mb (Stone, IAEA, INDC(NDS)-0833, 2021).", "At Au the isomer shift comes out as +1.54 mm/s.", "By Löwdin's projections in the DFT code, Au's d orbitals hold 9.68 electrons, and dxy + dx²−y² − (dxz + dyz)/2 − dz² is +0.24, with z along the axis of Vzz. These counts move charge from anions to cations, so they compare only between sites with like neighbours, and to about 0.03 electron. A positive imbalance makes Vzz more positive, but uneven p orbitals, which aren't counted, often outweigh it.", "The isomer shift is against a source in Pt, from the density at the nucleus by a straight line that is fitted to the measured shifts of 12 sites. It misses those by nearly a fifth of their range, so the shift isn't given as a value.", "The remaining notes are on the crystal's structure and ground state.", "The ground state's bands, in r²SCAN, touch or overlap only slightly, and that functional can close a real gap."]}, "run_times": {"this_property": ["r²SCAN single point with electric field gradients (8 atoms, 3,456 k-points): 90 s on 4 vCPUs (Intel Xeon).", "r²SCAN single point with electric field gradients on a coarser k-mesh as a check (8 atoms, 1,805 k-points): 26 s on 4 vCPUs (Intel Xeon).", "r²SCAN single point (8 atoms, 900 k-points): 16 s on 4 vCPUs (AMD EPYC).", "Together these used 8.8 vCPU-minutes."]}}